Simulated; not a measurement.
{"material": "Ti₂N on GaAs(001)", "family": "metallic compounds on III–V and II–VI semiconductors", "design": {"semiconductor": "GaAs", "face": "(001)", "contact": "Ti2N"}, "name": "Ti₂N on GaAs(001)", "semiconductor": "GaAs", "semiconductor_face": "(001)", "contact": "Ti2N", "contact_structure": "relaxed from COD 1100031", "contact_space_group": "P4_2/mnm", "spin": "none, so any magnetic order is left out", "terminating_element": null, "segregated_element": null, "method": "Periodic cells of alternating semiconductor and contact, each with two interfaces and its own orientation of the contact, which takes the strain. The learned potential PET-MAD chose each cell's endings and arrangement. Our DFT code then relaxed all but the semiconductor's middle in r²SCAN (PAW, 480 eV). A barrier joins r²SCAN's Fermi level to the bulk's HSE06 band edges through the electrostatic potential in that middle, with spin–orbit coupling in the valence edge. It and the interface energy are means of the cell's two interfaces. The interface energy is against the bulk semiconductor and the strained contact, whose strain energy is the learned potential's, at the chemical potentials given, which are in the middle of any range that is left free, and against the pure element for any added atoms. That with no reservoir has each cell at the potentials that favour it least, of those that the two crystals allow. A relaxation has settled once its forces are under 0.12 eV/Å and the next step promises under 0.03 eV, or once they are under 0.35 eV/Å and two steps have gained under 0.03 eV.", "check_against_measurements": {"summary": "This method failed its comparison with measurements on such contacts. Against 47 published barriers of cleanly laid contacts on III–V crystals, nearly all pure metals and two on an antimony-covered face, it was 0.30 eV off (root mean square), and 0.19 eV too low on average. The difference between two contacts on one crystal was 0.22 eV off, which is worse than the 0.17 eV of predicting none, though the difference between two semiconductors under one metal did beat that. These compounds, the ordered alloys and interface energies are unchecked. So these values are this method's, and aren't known to be a real contact's.", "properties": {}}, "notes": ["arsenic's chemical potential is against its layers as r²SCAN relaxed them, which lie much further apart than in grey arsenic", "every interface is clean and at 0 K; the search lets the outer 3 to 4 Å of each crystal mix, which for a reactive metal can take up most or all of the contact, as that may be only 11 Å thick", "the search is short and can miss the lowest arrangement, and the barriers have no image lowering or band bending", "the k-mesh is shifted to leave out the zone's centre, so states at a band's very edge aren't sampled; a negative barrier means that the Fermi level lies in the band, and its size is rough", "VASP supplied the band edges' small steps from the k-mesh to the true extrema, and the spin–orbit shift"], "caution": "Some of these results are doubtful; see the notes after them.", "electron_barrier_eV": 0.61, "hole_barrier_eV": 0.62, "hse06_band_gap_eV": 1.23, "interface_energy_J_per_m2": 0.77, "interface_energy_with_no_reservoir_J_per_m2": 1.57, "values_are": "means over the cells", "cells_without_a_result": 0, "barrier_standard_error_eV": 0.07, "barrier_standard_error_is": "from the 0.14 eV by which such a contact's cells usually scatter", "chemical_potentials_against_the_elements_eV": {"Ga": -0.45, "As": -0.45, "Ti": -1.1, "N": -2.2}, "cells": [{"contact_face": "(210)", "contact_strains_percent": [2.8, -6.2], "area_angstrom2": 64.3, "formula": "As38Ga31N22Ti41", "electron_barrier_eV": 0.63, "hole_barrier_eV": 0.6, "interface_energy_J_per_m2": 0.44, "rough_electron_barriers_at_the_semiconductors_upper_and_lower_faces_from_the_field_in_its_middle_eV": [0.79, 0.47], "k_mesh": [6, 2, 1], "largest_force_eV_per_angstrom": 0.067, "relaxation_settled": true, "thickest_mixed_layer_angstrom": 0.7, "contact_atoms": 63, "contact_atoms_over_3.6_angstrom_from_the_semiconductors": 29, "structure_from_the_learned_potential": {"lattice_angstrom": [[4.01, 4.01, 0.0], [-8.019, 8.019, 0.0], [-3.092, 2.314, 35.741]], "species": ["N", "N", "Ti", "Ti", "Ti", "Ti", "N", "N", "N", "N", "Ti", "Ti", "Ti", "Ti", "N", "N", "Ti", "Ti", "Ti", "Ti", "As", "As", "As", "As", "Ga", "Ga", "As", "Ga", "As", "As", "As", "As", "Ga", "Ga", "Ga", "Ga", "As", "As", "As", "As", "Ga", "Ga", "Ga", "Ga", "As", "As", "As", "As", "Ga", "Ga", "Ga", "Ga", "As", "As", "As", "As", "Ga", "Ga", "Ga", "Ga", "As", "As", "As", "As", "Ga", "Ga", "Ga", "Ga", "As", "As", "As", "As", "Ga", "Ga", "Ga", "Ga", "As", "As", "As", "As", "Ga", "Ga", "Ga", "Ga", "As", "As", "As", "As", "Ti", "As", "Ti", "Ti", "Ti", "Ti", "N", "N", "Ti", "Ti", "Ti", "Ti", "N", "N", "N", "N", "Ti", "Ti", "Ti", "Ti", "N", "N", "Ti", "Ti", "Ti", "Ti", "N", "N", "Ti", "Ti", "Ti", "Ti", "N", "N", "Ti", "Ti", "Ti", "Ti", "N", "N", "Ti", "Ti", "Ti", "Ti"], "cartesian_positions_angstrom": [[-1.382, 2.279, -15.348], [0.632, 4.286, -15.348], [-6.897, 7.788, -15.007], [-4.88, 9.807, -15.0], [-1.304, 4.211, -14.772], [0.7, 6.216, -14.715], [-2.756, 5.63, -14.28], [-0.762, 7.656, -14.226], [1.232, 1.691, -14.101], [3.232, 3.676, -14.063], [-2.218, 9.131, -13.865], [-4.204, 7.093, -13.745], [1.278, 3.646, -13.503], [-0.696, 1.597, -13.466], [-6.145, 7.013, -13.19], [-4.074, 9.006, -13.177], [-3.447, 4.332, -12.867], [-1.495, 6.342, -12.858], [-5.948, 8.863, -12.501], [-3.931, 10.835, -12.366], [-0.962, 3.876, -12.187], [0.978, 5.847, -12.007], [-4.004, 6.155, -11.305], [0.122, 0.978, -10.976], [-5.543, 10.126, -10.135], [-1.853, 6.186, -10.122], [-2.347, 10.116, -9.941], [-1.854, 1.919, -9.773], [-1.961, 4.101, -8.63], [-5.985, 8.093, -8.51], [-2.036, 8.094, -8.51], [1.948, 3.888, -8.476], [-3.965, 4.054, -7.158], [3.995, 4.01, -7.097], [-0.058, 3.981, -7.079], [-4.018, 7.979, -7.053], [-0.013, 1.99, -5.664], [-0.001, 6.033, -5.72], [-3.992, 5.988, -5.661], [-4.011, 10.019, -5.684], [-6.015, 6.015, -4.253], [2.005, 2.005, -4.253], [2.005, 6.015, -4.253], [-2.005, 6.015, -4.253], [-6.015, 8.019, -2.835], [2.005, 4.01, -2.835], [-2.005, 4.01, -2.835], [-2.005, 8.019, -2.835], [-4.01, 4.01, -1.418], [-4.01, 8.019, -1.418], [4.01, 4.01, -1.418], [0.0, 4.01, -1.418], [-4.01, 6.015, 0.0], [-4.01, 10.024, 0.0], [0.0, 2.005, 0.0], [0.0, 6.015, 0.0], [2.005, 6.015, 1.418], [-2.005, 6.015, 1.418], [-6.015, 6.015, 1.418], [2.005, 2.005, 1.418], [-2.005, 4.01, 2.835], [-2.005, 8.019, 2.835], [-6.015, 8.019, 2.835], [2.005, 4.01, 2.835], [4.01, 4.01, 4.253], [0.0, 4.01, 4.253], [0.0, 8.019, 4.253], [-4.01, 8.019, 4.253], [0.078, 1.99, 5.665], [-0.026, 6.018, 5.674], [-4.083, 6.021, 5.636], [-3.996, 10.026, 5.722], [-1.946, 2.003, 6.993], [-2.118, 6.04, 7.032], [-5.998, 6.035, 7.174], [-5.978, 9.942, 7.194], [-2.026, 4.004, 8.404], [2.022, 4.048, 8.447], [-2.099, 7.997, 8.497], [-5.916, 7.983, 8.765], [-0.034, 7.169, 9.54], [-0.012, 4.599, 9.689], [-0.056, 0.242, 9.913], [-3.838, 8.343, 10.335], [0.048, 2.349, 11.179], [-2.392, 6.342, 11.593], [-4.341, 4.544, 11.61], [-4.749, 11.026, 11.935], [-1.771, 3.847, 12.049], [0.541, 5.588, 12.795], [-2.506, 8.591, 13.023], [-4.483, 6.598, 13.159], [-0.984, 1.133, 13.383], [1.097, 3.101, 13.392], [-6.314, 6.444, 13.815], [-4.35, 8.445, 13.824], [-3.726, 3.819, 14.118], [-1.715, 5.841, 14.123], [-4.226, 10.378, 14.373], [-6.222, 8.338, 14.492], [-1.656, 7.774, 14.72], [-3.655, 5.766, 14.762], [0.337, 1.811, 14.776], [2.343, 3.825, 14.865], [-1.118, 3.248, 15.292], [0.902, 5.238, 15.386], [-3.551, 7.677, 15.648], [-5.56, 5.665, 15.647], [-3.032, 3.158, 15.978], [-1.034, 5.157, 15.977], [-0.446, 0.603, 16.268], [1.539, 2.587, 16.267], [-2.963, 5.083, 16.637], [-0.964, 7.095, 16.632], [-4.435, 6.557, 17.163], [-2.44, 8.569, 17.154], [-5.879, 8.002, 17.48], [-3.882, 10.015, 17.474], [-2.314, 2.446, 17.828], [-0.319, 4.44, 17.828], [-7.775, 7.893, 18.162], [-5.768, 9.898, 18.165], [-5.199, 5.309, 18.533], [-3.185, 7.323, 18.535], [0.368, 1.755, 18.869], [2.362, 3.771, 18.858], [-1.066, 3.194, 19.22], [0.925, 5.212, 19.211], [-2.538, 4.663, 19.74], [-0.534, 6.676, 19.742], [-7.07, 7.168, 20.046], [-5.059, 9.187, 20.055]]}, "structure_relaxed_in_r2scan": {"lattice_angstrom": [[4.01, 4.01, 0.0], [-8.019, 8.019, 0.0], [-3.177, 2.403, 35.773]], "species": ["N", "N", "Ti", "Ti", "Ti", "Ti", "N", "N", "N", "N", "Ti", "Ti", "Ti", "Ti", "N", "N", "Ti", "Ti", "Ti", "Ti", "As", "As", "As", "As", "Ga", "Ga", "As", "Ga", "As", "As", "As", "As", "Ga", "Ga", "Ga", "Ga", "As", "As", "As", "As", "Ga", "Ga", "Ga", "Ga", "As", "As", "As", "As", "Ga", "Ga", "Ga", "Ga", "As", "As", "As", "As", "Ga", "Ga", "Ga", "Ga", "As", "As", "As", "As", "Ga", "Ga", "Ga", "Ga", "As", "As", "As", "As", "Ga", "Ga", "Ga", "Ga", "As", "As", "As", "As", "Ga", "Ga", "Ga", "Ga", "As", "As", "As", "As", "Ti", "As", "Ti", "Ti", "Ti", "Ti", "N", "N", "Ti", "Ti", "Ti", "Ti", "N", "N", "N", "N", "Ti", "Ti", "Ti", "Ti", "N", "N", "Ti", "Ti", "Ti", "Ti", "N", "N", "Ti", "Ti", "Ti", "Ti", "N", "N", "Ti", "Ti", "Ti", "Ti", "N", "N", "Ti", "Ti", "Ti", "Ti"], "cartesian_positions_angstrom": [[-1.36, 2.263, -15.342], [0.669, 4.248, -15.318], [-6.852, 7.74, -14.98], [-4.835, 9.755, -15.0], [-1.341, 4.239, -14.848], [0.666, 6.244, -14.813], [-2.778, 5.667, -14.248], [-0.783, 7.665, -14.23], [1.253, 1.67, -14.112], [3.26, 3.667, -14.088], [-2.218, 9.131, -13.758], [-4.212, 7.109, -13.674], [1.302, 3.638, -13.497], [-0.692, 1.623, -13.484], [-6.149, 7.026, -13.154], [-4.068, 9.002, -13.106], [-3.438, 4.301, -12.886], [-1.528, 6.394, -12.837], [-5.945, 8.879, -12.462], [-3.961, 10.864, -12.37], [-0.952, 3.901, -12.278], [1.003, 5.841, -12.025], [-4.047, 6.123, -11.264], [0.06, 0.959, -10.977], [-5.682, 10.186, -10.151], [-1.81, 6.198, -10.132], [-2.295, 10.108, -9.951], [-1.872, 1.921, -9.754], [-1.961, 4.11, -8.608], [-5.968, 8.094, -8.512], [-2.006, 8.104, -8.491], [1.923, 3.895, -8.44], [-3.951, 4.051, -7.138], [4.011, 3.996, -7.108], [-0.074, 3.979, -7.048], [-4.0, 7.985, -7.054], [-0.014, 1.978, -5.661], [-0.003, 6.034, -5.703], [-3.989, 5.994, -5.656], [-4.013, 10.016, -5.674], [-6.015, 6.015, -4.253], [2.005, 2.005, -4.253], [2.005, 6.015, -4.253], [-2.005, 6.015, -4.253], [-6.015, 8.019, -2.835], [2.005, 4.01, -2.835], [-2.005, 4.01, -2.835], [-2.005, 8.019, -2.835], [-4.01, 4.01, -1.418], [-4.01, 8.019, -1.418], [4.01, 4.01, -1.418], [0.0, 4.01, -1.418], [-4.01, 6.015, 0.0], [-4.01, 10.024, 0.0], [0.0, 2.005, 0.0], [0.0, 6.015, 0.0], [2.005, 6.015, 1.418], [-2.005, 6.015, 1.418], [-6.015, 6.015, 1.418], [2.005, 2.005, 1.418], [-2.005, 4.01, 2.835], [-2.005, 8.019, 2.835], [-6.015, 8.019, 2.835], [2.005, 4.01, 2.835], [4.01, 4.01, 4.253], [0.0, 4.01, 4.253], [0.0, 8.019, 4.253], [-4.01, 8.019, 4.253], [0.088, 1.99, 5.652], [-0.016, 6.013, 5.661], [-4.071, 6.015, 5.626], [-3.982, 10.021, 5.708], [-1.935, 1.986, 6.982], [-2.105, 6.003, 7.017], [-5.979, 6.022, 7.16], [-5.961, 9.936, 7.167], [-1.999, 3.979, 8.399], [2.05, 4.024, 8.433], [-2.072, 7.968, 8.466], [-5.875, 7.976, 8.724], [-0.004, 7.13, 9.516], [0.016, 4.574, 9.704], [-0.01, 0.246, 9.884], [-3.791, 8.372, 10.307], [0.066, 2.334, 11.173], [-2.386, 6.246, 11.563], [-4.288, 4.523, 11.593], [-4.753, 11.115, 11.955], [-1.743, 3.794, 12.16], [0.55, 5.571, 12.889], [-2.513, 8.586, 13.015], [-4.47, 6.582, 13.146], [-0.988, 1.145, 13.432], [1.119, 3.108, 13.417], [-6.319, 6.44, 13.765], [-4.364, 8.444, 13.787], [-3.714, 3.807, 14.149], [-1.703, 5.826, 14.148], [-4.212, 10.344, 14.376], [-6.234, 8.338, 14.403], [-1.675, 7.799, 14.73], [-3.67, 5.783, 14.767], [0.351, 1.809, 14.81], [2.368, 3.808, 14.867], [-1.093, 3.229, 15.366], [0.933, 5.217, 15.486], [-3.582, 7.731, 15.649], [-5.606, 5.707, 15.642], [-3.047, 3.182, 15.989], [-1.054, 5.181, 15.991], [-0.421, 0.579, 16.27], [1.583, 2.556, 16.266], [-2.986, 5.115, 16.626], [-0.979, 7.119, 16.615], [-4.461, 6.594, 17.154], [-2.46, 8.592, 17.153], [-5.884, 8.014, 17.564], [-3.878, 10.028, 17.576], [-2.398, 2.535, 17.879], [-0.4, 4.54, 17.878], [-7.805, 7.934, 18.194], [-5.799, 9.937, 18.192], [-5.199, 5.32, 18.537], [-3.177, 7.318, 18.548], [0.292, 1.84, 18.816], [2.293, 3.853, 18.802], [-1.112, 3.25, 19.272], [0.879, 5.263, 19.268], [-2.592, 4.724, 19.797], [-0.586, 6.737, 19.792], [-7.186, 7.293, 20.12], [-5.171, 9.301, 20.114]]}}, {"contact_face": "(110)", "contact_strains_percent": [5.6, -3.8], "area_angstrom2": 64.3, "formula": "As38Ga33N18Ti42", "electron_barrier_eV": 0.59, "hole_barrier_eV": 0.64, "interface_energy_J_per_m2": 0.49, "k_mesh": [4, 4, 1], "largest_force_eV_per_angstrom": 0.106, "relaxation_settled": true, "thickest_mixed_layer_angstrom": 0.0, "contact_atoms": 60, "contact_atoms_over_3.6_angstrom_from_the_semiconductors": 29, "structure_from_the_learned_potential": {"lattice_angstrom": [[-8.019, 0.0, 0.0], [-4.01, -8.019, 0.0], [-5.006, -2.931, 36.308]], "species": ["Ti", "Ti", "Ti", "N", "N", "Ti", "N", "N", "Ti", "Ti", "N", "N", "Ti", "Ti", "Ti", "Ti", "Ti", "Ti", "As", "As", "As", "As", "As", "As", "Ga", "Ga", "Ga", "Ga", "As", "As", "As", "As", "Ga", "Ga", "Ga", "Ga", "As", "As", "As", "As", "Ga", "Ga", "Ga", "Ga", "As", "As", "As", "As", "Ga", "Ga", "Ga", "Ga", "As", "As", "As", "As", "Ga", "Ga", "Ga", "Ga", "As", "As", "As", "As", "Ga", "Ga", "Ga", "Ga", "As", "As", "As", "As", "Ga", "Ga", "Ga", "Ga", "As", "As", "As", "As", "Ga", "Ga", "Ga", "Ga", "As", "As", "As", "As", "Ga", "Ti", "Ti", "Ti", "Ti", "Ti", "Ti", "Ti", "N", "N", "Ti", "Ti", "N", "N", "N", "Ti", "Ti", "N", "Ti", "Ti", "Ti", "Ti", "Ti", "Ti", "Ti", "Ti", "Ti", "Ti", "Ti", "Ti", "Ti", "N", "N", "N", "N", "N", "N", "Ti", "Ti", "Ti", "Ti", "Ti", "Ti"], "cartesian_positions_angstrom": [[-2.642, -1.44, -14.894], [-5.364, -2.558, -14.943], [-4.034, -5.25, -14.935], [-3.335, -3.343, -14.897], [-4.675, -0.655, -14.897], [-7.979, -6.764, -14.873], [-0.683, -0.665, -14.894], [-7.332, -3.336, -14.893], [-10.718, -7.895, -14.914], [-9.32, -4.12, -14.872], [-10.018, -6.009, -14.874], [-6.008, -6.008, -14.834], [-8.017, -2.001, -13.479], [-5.341, -7.362, -13.42], [-6.666, -4.644, -13.42], [-3.449, -3.41, -12.89], [-4.568, -0.591, -12.891], [-10.033, -6.01, -12.784], [-7.042, -0.136, -12.199], [-8.989, -3.862, -12.174], [-2.232, -1.327, -12.099], [-5.779, -2.661, -12.098], [-7.607, -6.511, -11.897], [-4.426, -5.493, -11.889], [-10.027, -6.02, -10.094], [-6.01, -6.017, -9.945], [-2.77, -1.978, -9.668], [-5.253, -2.046, -9.665], [-10.015, -7.995, -8.565], [-10.028, -4.045, -8.563], [-6.026, -4.042, -8.506], [-6.002, -7.996, -8.51], [-8.056, -3.988, -7.103], [-7.983, -0.025, -7.106], [-3.987, -4.074, -7.083], [-8.038, -7.959, -7.084], [-4.004, -6.052, -5.665], [-8.025, -5.983, -5.664], [-8.02, -2.006, -5.677], [-4.009, -2.006, -5.707], [-6.015, -2.005, -4.253], [-2.005, -2.005, -4.253], [-6.015, -6.015, -4.253], [-10.024, -6.015, -4.253], [-6.015, 0.0, -2.835], [-2.005, 0.0, -2.835], [-6.015, -4.01, -2.835], [-2.005, -4.01, -2.835], [-4.01, -4.01, -1.418], [-8.019, -4.01, -1.418], [0.0, 0.0, -1.418], [-4.01, 0.0, -1.418], [-4.01, -2.005, 0.0], [-8.019, -2.005, 0.0], [-4.01, -6.015, 0.0], [-8.019, -6.015, 0.0], [-10.024, -6.015, 1.418], [-6.015, -6.015, 1.418], [-6.015, -2.005, 1.418], [-2.005, -2.005, 1.418], [-2.005, -4.01, 2.835], [-6.015, -4.01, 2.835], [-6.015, 0.0, 2.835], [-2.005, 0.0, 2.835], [-8.019, -8.019, 4.253], [-4.01, -8.019, 4.253], [-4.01, -4.01, 4.253], [-8.019, -4.01, 4.253], [-8.023, -6.017, 5.664], [-4.016, -6.009, 5.655], [-4.026, -2.013, 5.696], [-8.0, -2.002, 5.701], [-6.012, -6.0, 7.059], [-10.036, -6.011, 7.055], [-2.009, -1.999, 7.086], [-6.008, -2.035, 7.171], [-6.101, -7.989, 8.496], [-9.853, -4.012, 8.491], [-10.055, -7.993, 8.546], [-6.001, -4.08, 8.609], [-3.844, -4.256, 9.795], [-8.046, -7.246, 9.815], [-4.101, -7.844, 9.909], [-7.965, -4.54, 10.094], [-8.402, -1.658, 11.609], [-10.628, -5.761, 11.654], [-4.127, -2.715, 11.705], [-5.761, -6.592, 11.744], [-5.272, -0.349, 11.765], [-8.124, -6.071, 12.313], [-9.576, -3.605, 12.435], [-2.69, -0.768, 12.434], [-11.65, -7.619, 12.979], [-6.384, -2.314, 13.07], [-4.76, -4.838, 13.08], [-10.23, -5.474, 14.407], [-8.202, -6.218, 14.428], [-6.897, -0.892, 14.452], [-3.591, -2.753, 14.435], [-8.876, -1.667, 14.502], [-2.876, -0.852, 14.457], [-4.187, -6.225, 14.471], [-5.577, -3.573, 14.477], [-6.187, -6.97, 14.503], [-4.906, -0.091, 14.451], [-9.577, -3.56, 14.478], [-7.562, -4.327, 14.602], [-4.849, -4.875, 15.89], [-6.182, -2.198, 15.878], [-11.524, -7.552, 15.865], [-9.678, -3.594, 16.535], [-2.965, -0.91, 16.524], [-8.328, -6.266, 16.529], [-4.263, -3.015, 17.99], [-5.6, -0.341, 17.997], [-2.93, -5.694, 18.005], [-8.307, -1.463, 17.896], [-5.63, -6.811, 17.894], [-6.978, -4.132, 17.891], [-6.284, -2.238, 17.949], [-11.633, -7.588, 17.943], [-4.954, -4.912, 17.948], [-2.279, -2.236, 17.945], [-7.62, -7.584, 17.941], [-8.968, -4.914, 17.943], [-9.601, -3.561, 19.358], [-2.919, -0.888, 19.354], [-8.273, -6.237, 19.356], [-6.36, -2.259, 20.018], [-11.708, -7.623, 20.019], [-5.026, -4.941, 20.006]]}, "structure_relaxed_in_r2scan": {"lattice_angstrom": [[-8.019, 0.0, 0.0], [-4.01, -8.019, 0.0], [-4.959, -2.915, 36.311]], "species": ["Ti", "Ti", "Ti", "N", "N", "Ti", "N", "N", "Ti", "Ti", "N", "N", "Ti", "Ti", "Ti", "Ti", "Ti", "Ti", "As", "As", "As", "As", "As", "As", "Ga", "Ga", "Ga", "Ga", "As", "As", "As", "As", "Ga", "Ga", "Ga", "Ga", "As", "As", "As", "As", "Ga", "Ga", "Ga", "Ga", "As", "As", "As", "As", "Ga", "Ga", "Ga", "Ga", "As", "As", "As", "As", "Ga", "Ga", "Ga", "Ga", "As", "As", "As", "As", "Ga", "Ga", "Ga", "Ga", "As", "As", "As", "As", "Ga", "Ga", "Ga", "Ga", "As", "As", "As", "As", "Ga", "Ga", "Ga", "Ga", "As", "As", "As", "As", "Ga", "Ti", "Ti", "Ti", "Ti", "Ti", "Ti", "Ti", "N", "N", "Ti", "Ti", "N", "N", "N", "Ti", "Ti", "N", "Ti", "Ti", "Ti", "Ti", "Ti", "Ti", "Ti", "Ti", "Ti", "Ti", "Ti", "Ti", "Ti", "N", "N", "N", "N", "N", "N", "Ti", "Ti", "Ti", "Ti", "Ti", "Ti"], "cartesian_positions_angstrom": [[-2.646, -1.431, -14.922], [-5.334, -2.57, -14.959], [-4.005, -5.238, -14.89], [-3.321, -3.333, -14.914], [-4.673, -0.663, -14.912], [-7.988, -6.771, -14.847], [-0.666, -0.657, -14.901], [-7.322, -3.335, -14.898], [-10.684, -7.894, -14.915], [-9.327, -4.116, -14.889], [-10.009, -6.007, -14.869], [-5.996, -6.004, -14.847], [-8.011, -1.999, -13.485], [-5.345, -7.366, -13.426], [-6.643, -4.642, -13.428], [-3.441, -3.411, -12.91], [-4.574, -0.593, -12.908], [-10.028, -6.009, -12.764], [-7.038, -0.13, -12.196], [-8.986, -3.87, -12.183], [-2.251, -1.337, -12.11], [-5.757, -2.659, -12.098], [-7.585, -6.54, -11.911], [-4.433, -5.475, -11.887], [-10.032, -6.013, -10.087], [-6.008, -6.01, -9.96], [-2.776, -1.971, -9.677], [-5.256, -2.042, -9.672], [-10.02, -7.998, -8.554], [-10.029, -4.03, -8.554], [-6.037, -4.038, -8.492], [-5.998, -7.992, -8.502], [-8.054, -3.984, -7.101], [-7.988, -0.024, -7.105], [-3.997, -4.075, -7.081], [-8.032, -7.954, -7.082], [-4.004, -6.051, -5.658], [-8.026, -5.979, -5.658], [-8.02, -2.003, -5.669], [-4.01, -2.005, -5.7], [-6.015, -2.005, -4.253], [-2.005, -2.005, -4.253], [-6.015, -6.015, -4.253], [-10.024, -6.015, -4.253], [-6.015, 0.0, -2.835], [-2.005, 0.0, -2.835], [-6.015, -4.01, -2.835], [-2.005, -4.01, -2.835], [-4.01, -4.01, -1.418], [-8.019, -4.01, -1.418], [0.0, 0.0, -1.418], [-4.01, 0.0, -1.418], [-4.01, -2.005, 0.0], [-8.019, -2.005, 0.0], [-4.01, -6.015, 0.0], [-8.019, -6.015, 0.0], [-10.024, -6.015, 1.418], [-6.015, -6.015, 1.418], [-6.015, -2.005, 1.418], [-2.005, -2.005, 1.418], [-2.005, -4.01, 2.835], [-6.015, -4.01, 2.835], [-6.015, 0.0, 2.835], [-2.005, 0.0, 2.835], [-8.019, -8.019, 4.253], [-4.01, -8.019, 4.253], [-4.01, -4.01, 4.253], [-8.019, -4.01, 4.253], [-8.025, -6.016, 5.658], [-4.029, -6.005, 5.642], [-4.028, -2.014, 5.69], [-8.003, -2.003, 5.693], [-6.019, -6.0, 7.069], [-10.051, -6.005, 7.046], [-2.01, -1.998, 7.087], [-6.011, -2.041, 7.165], [-6.098, -7.988, 8.495], [-9.876, -4.01, 8.48], [-10.059, -7.997, 8.504], [-6.032, -4.076, 8.609], [-3.873, -4.29, 9.807], [-8.067, -7.246, 9.812], [-4.095, -7.806, 9.921], [-8.008, -4.551, 10.111], [-8.381, -1.674, 11.55], [-10.694, -5.77, 11.605], [-4.125, -2.714, 11.718], [-5.815, -6.583, 11.756], [-5.248, -0.403, 11.758], [-8.207, -6.108, 12.334], [-9.536, -3.62, 12.444], [-2.681, -0.781, 12.45], [-11.641, -7.601, 12.992], [-6.378, -2.295, 13.088], [-4.799, -4.84, 13.096], [-10.229, -5.473, 14.428], [-8.227, -6.226, 14.444], [-6.909, -0.888, 14.456], [-3.596, -2.745, 14.449], [-8.884, -1.683, 14.502], [-2.856, -0.856, 14.452], [-4.203, -6.23, 14.467], [-5.594, -3.583, 14.49], [-6.23, -6.96, 14.496], [-4.902, -0.096, 14.452], [-9.596, -3.559, 14.479], [-7.581, -4.331, 14.575], [-4.865, -4.89, 15.886], [-6.197, -2.204, 15.88], [-11.544, -7.561, 15.857], [-9.647, -3.581, 16.531], [-2.933, -0.9, 16.517], [-8.296, -6.255, 16.534], [-4.245, -3.008, 17.98], [-5.586, -0.331, 17.979], [-2.909, -5.687, 17.992], [-8.281, -1.46, 17.907], [-5.598, -6.808, 17.91], [-6.947, -4.124, 17.925], [-6.263, -2.23, 17.951], [-11.611, -7.582, 17.946], [-4.929, -4.906, 17.95], [-2.261, -2.226, 17.942], [-7.598, -7.58, 17.94], [-8.943, -4.909, 17.945], [-9.58, -3.559, 19.352], [-2.904, -0.887, 19.359], [-8.247, -6.235, 19.35], [-6.29, -2.234, 20.031], [-11.657, -7.607, 20.03], [-4.965, -4.92, 20.01]]}}, {"contact_face": "(111)", "contact_strains_percent": [3.6, -3.7], "area_angstrom2": 96.5, "formula": "As55Ga48N34Ti73", "electron_barrier_eV": 0.66, "hole_barrier_eV": 0.57, "interface_energy_J_per_m2": 1.1, "k_mesh": [6, 2, 1], "largest_force_eV_per_angstrom": 0.097, "relaxation_settled": true, "thickest_mixed_layer_angstrom": 0.3, "contact_atoms": 107, "contact_atoms_over_3.6_angstrom_from_the_semiconductors": 69, "structure_from_the_learned_potential": {"lattice_angstrom": [[4.01, 4.01, 0.0], [-12.029, 12.029, 0.0], [1.728, -0.923, 38.198]], "species": ["Ti", "Ti", "Ti", "Ti", "Ti", "Ti", "N", "N", "N", "Ti", "Ti", "Ti", "Ti", "Ti", "Ti", "N", "N", "N", "Ti", "Ti", "Ti", "Ti", "Ti", "N", "Ti", "N", "N", "Ti", "Ti", "Ti", "Ti", "Ti", "Ti", "As", "As", "As", "As", "As", "As", "As", "Ga", "Ga", "Ga", "Ga", "Ga", "Ga", "As", "As", "As", "As", "As", "As", "Ga", "Ga", "Ga", "Ga", "Ga", "Ga", "As", "As", "As", "As", "As", "As", "Ga", "Ga", "Ga", "Ga", "Ga", "Ga", "As", "As", "As", "As", "As", "As", "Ga", "Ga", "Ga", "Ga", "Ga", "Ga", "As", "As", "As", "As", "As", "As", "Ga", "Ga", "Ga", "Ga", "Ga", "Ga", "As", "As", "As", "As", "As", "As", "Ga", "Ga", "Ga", "Ga", "Ga", "Ga", "As", "As", "As", "As", "As", "As", "Ga", "Ga", "Ga", "Ga", "Ga", "Ga", "As", "As", "As", "As", "As", "As", "Ga", "Ga", "Ga", "Ga", "Ga", "Ga", "As", "As", "As", "Ti", "As", "As", "As", "Ti", "Ti", "Ti", "Ti", "Ti", "Ti", "N", "Ti", "Ti", "N", "N", "N", "Ti", "Ti", "Ti", "Ti", "N", "N", "N", "Ti", "Ti", "Ti", "Ti", "Ti", "Ti", "N", "N", "N", "Ti", "Ti", "Ti", "Ti", "Ti", "Ti", "N", "N", "N", "Ti", "Ti", "Ti", "Ti", "Ti", "Ti", "N", "N", "N", "Ti", "Ti", "Ti", "Ti", "Ti", "Ti", "N", "N", "N", "Ti", "Ti", "Ti", "Ti", "Ti", "Ti", "N", "N", "N", "Ti", "Ti", "Ti", "Ti", "Ti", "Ti", "N", "N", "N"], "cartesian_positions_angstrom": [[2.375, 2.383, -16.029], [-0.266, 7.796, -15.89], [-8.406, 11.748, -15.985], [0.973, 5.063, -15.949], [-6.942, 9.16, -15.873], [-5.686, 6.465, -15.868], [0.411, 3.02, -15.836], [-8.928, 9.717, -15.802], [-2.22, 8.434, -15.718], [-6.898, 14.259, -15.749], [-0.159, 0.978, -15.718], [-4.198, 9.002, -15.571], [-2.786, 6.382, -15.577], [-5.431, 11.687, -15.614], [-1.548, 3.643, -15.539], [-8.45, 13.366, -14.68], [0.904, 6.714, -14.579], [-5.763, 8.138, -14.499], [0.649, 2.946, -13.827], [-8.78, 9.745, -13.753], [-2.06, 8.51, -13.669], [-3.387, 11.289, -13.646], [-10.101, 12.549, -13.692], [-0.052, 1.014, -13.695], [-0.726, 5.946, -13.603], [-2.606, 6.511, -13.563], [-5.349, 11.802, -13.569], [-8.53, 15.102, -13.559], [-7.238, 12.38, -13.306], [-3.28, 4.487, -13.248], [2.089, 5.652, -13.272], [-5.842, 9.856, -13.239], [-4.426, 7.238, -13.212], [-1.058, 3.812, -12.375], [-6.593, 14.536, -12.144], [2.164, 2.288, -11.789], [-3.742, 9.459, -11.728], [-7.636, 10.464, -11.474], [0.31, 6.495, -11.306], [-4.145, 5.786, -11.194], [-5.711, 9.911, -10.085], [-1.922, 5.978, -9.976], [-9.706, 10.145, -9.926], [-2.086, 9.856, -9.824], [-1.581, 1.997, -9.798], [1.032, 2.014, -9.702], [-5.88, 12.014, -8.689], [-6.01, 7.975, -8.584], [-1.952, 4.037, -8.472], [-10.06, 12.073, -8.506], [1.906, 3.988, -8.467], [-2.041, 7.903, -8.436], [-7.964, 12.056, -7.197], [-8.001, 8.05, -7.123], [-3.995, 4.018, -7.104], [3.959, 3.923, -7.079], [-4.048, 7.977, -7.071], [-0.014, 4.064, -6.996], [-8.004, 10.053, -5.717], [-8.006, 13.983, -5.667], [-4.022, 5.999, -5.655], [-4.014, 10.031, -5.702], [-0.008, 1.976, -5.68], [0.001, 6.06, -5.63], [-6.015, 6.015, -4.253], [-6.015, 10.024, -4.253], [-2.005, 2.005, -4.253], [-2.005, 6.015, -4.253], [-10.024, 10.024, -4.253], [-10.024, 14.034, -4.253], [-6.015, 8.019, -2.835], [-6.015, 12.029, -2.835], [-2.005, 4.01, -2.835], [-2.005, 8.019, -2.835], [-10.024, 12.029, -2.835], [2.005, 4.01, -2.835], [-4.01, 4.01, -1.418], [-4.01, 8.019, -1.418], [0.0, 0.0, -1.418], [0.0, 4.01, -1.418], [-8.019, 8.019, -1.418], [-8.019, 12.029, -1.418], [-4.01, 6.015, 0.0], [-4.01, 10.024, 0.0], [0.0, 2.005, 0.0], [0.0, 6.015, 0.0], [-8.019, 10.024, 0.0], [-8.019, 14.034, 0.0], [-2.005, 2.005, 1.418], [-2.005, 6.015, 1.418], [-10.024, 10.024, 1.418], [2.005, 2.005, 1.418], [-6.015, 6.015, 1.418], [-6.015, 10.024, 1.418], [-2.005, 4.01, 2.835], [-2.005, 8.019, 2.835], [-10.024, 12.029, 2.835], [2.005, 4.01, 2.835], [-6.015, 8.019, 2.835], [-6.015, 12.029, 2.835], [0.0, 0.0, 4.253], [0.0, 4.01, 4.253], [-8.019, 8.019, 4.253], [-8.019, 12.029, 4.253], [-4.01, 4.01, 4.253], [-4.01, 8.019, 4.253], [0.104, 2.016, 5.652], [0.008, 6.016, 5.688], [-8.072, 10.02, 5.707], [-8.005, 14.024, 5.685], [-4.057, 6.03, 5.653], [-4.056, 10.003, 5.67], [-1.895, 2.023, 7.005], [-2.065, 6.061, 7.057], [-2.059, 10.006, 7.076], [-6.061, 9.958, 7.098], [-9.957, 13.995, 7.165], [-10.072, 10.075, 7.182], [2.33, 4.051, 8.45], [-2.045, 4.028, 8.408], [-6.063, 11.967, 8.487], [-1.989, 8.053, 8.524], [-6.122, 7.941, 8.575], [-10.149, 12.058, 8.708], [0.212, 4.514, 9.357], [-4.041, 7.981, 9.854], [-8.047, 11.852, 9.89], [-4.164, 11.929, 9.994], [0.017, 7.53, 9.99], [-0.06, 0.154, 10.496], [-3.395, 6.048, 11.292], [-7.495, 13.806, 11.287], [-4.668, 9.86, 11.349], [-0.888, 5.395, 11.445], [-1.771, 2.807, 11.537], [-8.294, 9.929, 11.6], [0.883, 3.376, 11.739], [-3.795, 3.996, 13.07], [-9.145, 14.637, 13.049], [-7.837, 12.018, 13.074], [-6.381, 9.279, 13.149], [-5.057, 6.539, 13.203], [0.357, 1.167, 13.204], [-1.699, 8.599, 13.262], [1.514, 5.302, 13.289], [-4.838, 11.798, 13.311], [-9.75, 12.645, 13.303], [-0.38, 5.958, 13.391], [-6.879, 7.34, 13.38], [-10.194, 10.612, 13.404], [-2.24, 6.667, 13.602], [-3.457, 9.335, 13.576], [-0.898, 3.919, 13.723], [-6.498, 11.009, 14.303], [2.864, 4.291, 14.378], [-3.74, 5.675, 14.539], [-9.58, 12.72, 15.35], [-1.384, 8.772, 15.435], [-0.146, 6.045, 15.468], [-6.845, 7.406, 15.432], [-8.066, 10.145, 15.404], [1.284, 3.446, 15.471], [-10.054, 10.668, 15.487], [-3.359, 9.361, 15.627], [-0.686, 3.99, 15.703], [-8.016, 15.228, 15.656], [-6.53, 12.632, 15.661], [-5.322, 9.961, 15.693], [-1.162, 1.899, 15.788], [-3.905, 7.328, 15.824], [-2.653, 4.589, 15.829], [-0.205, 7.707, 16.783], [-9.565, 14.364, 16.704], [-6.885, 9.061, 16.714], [-3.224, 9.444, 17.678], [-0.527, 4.064, 17.726], [-9.925, 10.752, 17.579], [-1.78, 6.819, 17.766], [0.888, 1.454, 17.697], [-4.452, 12.183, 17.705], [-3.743, 7.396, 17.903], [-1.07, 2.024, 17.892], [-6.419, 12.726, 17.782], [-5.704, 7.962, 18.019], [0.982, 6.613, 18.074], [-8.385, 13.269, 17.957], [-4.262, 5.348, 18.119], [2.416, 3.99, 18.056], [-6.923, 10.688, 18.021], [-0.593, 5.741, 19.057], [-9.963, 12.388, 18.95], [-3.266, 11.085, 19.002], [-3.603, 7.469, 19.986], [-0.911, 2.091, 19.979], [-6.288, 12.78, 19.873], [-2.167, 4.845, 20.036], [-11.543, 11.494, 19.923], [-4.837, 10.203, 19.996], [-4.123, 5.43, 20.211], [2.545, 4.066, 20.152], [-6.802, 10.751, 20.112], [-2.074, 10.0, 20.303], [0.592, 4.655, 20.334], [-8.772, 11.3, 20.214], [-0.639, 7.399, 20.405], [-10.036, 14.055, 20.311], [-7.302, 8.712, 20.329], [-0.975, 3.756, 21.323], [-10.363, 10.411, 21.187], [-3.65, 9.117, 21.292]]}, "structure_relaxed_in_r2scan": {"lattice_angstrom": [[4.01, 4.01, 0.0], [-12.029, 12.029, 0.0], [1.937, -1.017, 38.198]], "species": ["Ti", "Ti", "Ti", "Ti", "Ti", "Ti", "N", "N", "N", "Ti", "Ti", "Ti", "Ti", "Ti", "Ti", "N", "N", "N", "Ti", "Ti", "Ti", "Ti", "Ti", "N", "Ti", "N", "N", "Ti", "Ti", "Ti", "Ti", "Ti", "Ti", "As", "As", "As", "As", "As", "As", "As", "Ga", "Ga", "Ga", "Ga", "Ga", "Ga", "As", "As", "As", "As", "As", "As", "Ga", "Ga", "Ga", "Ga", "Ga", "Ga", "As", "As", "As", "As", "As", "As", "Ga", "Ga", "Ga", "Ga", "Ga", "Ga", "As", "As", "As", "As", "As", "As", "Ga", "Ga", "Ga", "Ga", "Ga", "Ga", "As", "As", "As", "As", "As", "As", "Ga", "Ga", "Ga", "Ga", "Ga", "Ga", "As", "As", "As", "As", "As", "As", "Ga", "Ga", "Ga", "Ga", "Ga", "Ga", "As", "As", "As", "As", "As", "As", "Ga", "Ga", "Ga", "Ga", "Ga", "Ga", "As", "As", "As", "As", "As", "As", "Ga", "Ga", "Ga", "Ga", "Ga", "Ga", "As", "As", "As", "Ti", "As", "As", "As", "Ti", "Ti", "Ti", "Ti", "Ti", "Ti", "N", "Ti", "Ti", "N", "N", "N", "Ti", "Ti", "Ti", "Ti", "N", "N", "N", "Ti", "Ti", "Ti", "Ti", "Ti", "Ti", "N", "N", "N", "Ti", "Ti", "Ti", "Ti", "Ti", "Ti", "N", "N", "N", "Ti", "Ti", "Ti", "Ti", "Ti", "Ti", "N", "N", "N", "Ti", "Ti", "Ti", "Ti", "Ti", "Ti", "N", "N", "N", "Ti", "Ti", "Ti", "Ti", "Ti", "Ti", "N", "N", "N", "Ti", "Ti", "Ti", "Ti", "Ti", "Ti", "N", "N", "N"], "cartesian_positions_angstrom": [[2.277, 2.518, -15.966], [-0.356, 7.915, -15.847], [-8.609, 11.844, -15.989], [0.797, 5.139, -15.965], [-7.025, 9.293, -15.816], [-5.872, 6.558, -15.887], [0.297, 3.086, -15.859], [-9.019, 9.802, -15.821], [-2.317, 8.513, -15.729], [-7.017, 14.253, -15.79], [-0.181, 1.017, -15.706], [-4.307, 9.0, -15.609], [-2.814, 6.431, -15.601], [-5.442, 11.761, -15.629], [-1.678, 3.631, -15.665], [-8.56, 13.44, -14.66], [0.834, 6.78, -14.581], [-5.832, 8.215, -14.482], [0.481, 3.041, -13.828], [-8.904, 9.854, -13.779], [-2.172, 8.54, -13.684], [-3.435, 11.435, -13.574], [-10.179, 12.673, -13.636], [-0.132, 1.075, -13.675], [-0.78, 5.966, -13.611], [-2.658, 6.522, -13.571], [-5.371, 11.854, -13.577], [-8.513, 15.136, -13.516], [-7.275, 12.395, -13.416], [-3.275, 4.507, -13.268], [1.998, 5.663, -13.256], [-5.776, 9.92, -13.24], [-4.495, 7.212, -13.267], [-1.096, 3.861, -12.187], [-6.671, 14.54, -12.055], [1.957, 2.703, -11.8], [-3.729, 9.531, -11.704], [-7.662, 10.225, -11.548], [0.255, 6.577, -11.303], [-4.117, 5.882, -11.174], [-5.727, 9.907, -10.091], [-1.933, 5.982, -9.98], [-9.704, 10.096, -9.897], [-2.046, 9.85, -9.801], [-1.57, 1.999, -9.831], [1.003, 2.023, -9.685], [-5.904, 11.982, -8.653], [-6.015, 7.978, -8.568], [-1.962, 4.033, -8.462], [-10.018, 12.081, -8.511], [1.924, 3.994, -8.455], [-2.038, 7.898, -8.41], [-7.969, 12.053, -7.161], [-8.01, 8.048, -7.112], [-3.991, 4.021, -7.088], [3.985, 3.936, -7.09], [-4.053, 7.98, -7.061], [-0.004, 4.066, -6.998], [-8.009, 10.048, -5.703], [-8.002, 13.999, -5.662], [-4.023, 6.001, -5.646], [-4.011, 10.032, -5.695], [-0.006, 1.982, -5.674], [-0.001, 6.059, -5.623], [-6.015, 6.015, -4.253], [-6.015, 10.024, -4.253], [-2.005, 2.005, -4.253], [-2.005, 6.015, -4.253], [-10.024, 10.024, -4.253], [-10.024, 14.034, -4.253], [-6.015, 8.019, -2.835], [-6.015, 12.029, -2.835], [-2.005, 4.01, -2.835], [-2.005, 8.019, -2.835], [-10.024, 12.029, -2.835], [2.005, 4.01, -2.835], [-4.01, 4.01, -1.418], [-4.01, 8.019, -1.418], [0.0, 0.0, -1.418], [0.0, 4.01, -1.418], [-8.019, 8.019, -1.418], [-8.019, 12.029, -1.418], [-4.01, 6.015, 0.0], [-4.01, 10.024, 0.0], [0.0, 2.005, 0.0], [0.0, 6.015, 0.0], [-8.019, 10.024, 0.0], [-8.019, 14.034, 0.0], [-2.005, 2.005, 1.418], [-2.005, 6.015, 1.418], [-10.024, 10.024, 1.418], [2.005, 2.005, 1.418], [-6.015, 6.015, 1.418], [-6.015, 10.024, 1.418], [-2.005, 4.01, 2.835], [-2.005, 8.019, 2.835], [-10.024, 12.029, 2.835], [2.005, 4.01, 2.835], [-6.015, 8.019, 2.835], [-6.015, 12.029, 2.835], [0.0, 0.0, 4.253], [0.0, 4.01, 4.253], [-8.019, 8.019, 4.253], [-8.019, 12.029, 4.253], [-4.01, 4.01, 4.253], [-4.01, 8.019, 4.253], [0.097, 2.021, 5.645], [0.016, 6.017, 5.692], [-8.067, 10.02, 5.7], [-8.008, 14.018, 5.678], [-4.047, 6.03, 5.64], [-4.057, 10.006, 5.656], [-1.887, 2.04, 7.023], [-2.064, 6.056, 7.053], [-2.052, 10.023, 7.038], [-6.052, 9.951, 7.088], [-9.967, 13.986, 7.149], [-10.073, 10.059, 7.169], [2.362, 4.04, 8.429], [-2.042, 4.046, 8.455], [-6.057, 11.954, 8.481], [-1.985, 8.07, 8.467], [-6.145, 7.934, 8.55], [-10.151, 12.039, 8.684], [0.258, 4.597, 9.308], [-4.035, 7.981, 9.782], [-8.055, 11.83, 9.877], [-4.172, 11.9, 10.036], [-0.021, 7.531, 9.984], [-0.036, 0.124, 10.512], [-3.404, 6.101, 11.287], [-7.543, 13.776, 11.267], [-4.725, 9.788, 11.337], [-0.891, 5.376, 11.378], [-1.783, 2.795, 11.53], [-8.348, 9.945, 11.57], [0.867, 3.421, 11.692], [-3.835, 3.997, 13.014], [-9.203, 14.636, 13.022], [-7.866, 12.01, 13.091], [-6.447, 9.266, 13.131], [-5.098, 6.545, 13.176], [0.32, 1.19, 13.226], [-1.734, 8.632, 13.237], [1.489, 5.315, 13.3], [-4.904, 11.8, 13.262], [-9.775, 12.664, 13.308], [-0.424, 5.984, 13.328], [-6.926, 7.321, 13.376], [-10.208, 10.638, 13.398], [-2.267, 6.694, 13.536], [-3.498, 9.338, 13.572], [-0.929, 3.942, 13.675], [-6.505, 11.008, 14.285], [2.848, 4.29, 14.349], [-3.769, 5.682, 14.5], [-9.612, 12.733, 15.336], [-1.398, 8.812, 15.441], [-0.201, 6.053, 15.424], [-6.916, 7.436, 15.418], [-8.068, 10.209, 15.403], [1.288, 3.481, 15.46], [-10.068, 10.676, 15.481], [-3.386, 9.376, 15.61], [-0.704, 3.994, 15.662], [-8.031, 15.226, 15.618], [-6.497, 12.635, 15.646], [-5.356, 9.938, 15.672], [-1.144, 1.919, 15.764], [-3.887, 7.325, 15.805], [-2.681, 4.585, 15.758], [-0.202, 7.712, 16.742], [-9.557, 14.376, 16.683], [-6.898, 9.072, 16.704], [-3.253, 9.443, 17.659], [-0.583, 4.081, 17.682], [-9.963, 10.755, 17.572], [-1.748, 6.871, 17.776], [0.922, 1.491, 17.72], [-4.419, 12.226, 17.749], [-3.727, 7.401, 17.888], [-1.054, 2.032, 17.861], [-6.399, 12.726, 17.769], [-5.692, 7.923, 17.969], [0.986, 6.58, 18.004], [-8.376, 13.22, 17.897], [-4.172, 5.342, 18.101], [2.491, 3.987, 18.041], [-6.842, 10.683, 18.018], [-0.557, 5.743, 19.029], [-9.921, 12.382, 18.935], [-3.221, 11.077, 18.986], [-3.626, 7.475, 19.976], [-0.932, 2.093, 19.937], [-6.312, 12.782, 19.869], [-2.096, 4.898, 20.06], [-11.47, 11.544, 19.964], [-4.761, 10.266, 20.034], [-4.06, 5.427, 20.202], [2.602, 4.061, 20.131], [-6.748, 10.744, 20.104], [-2.028, 9.949, 20.238], [0.635, 4.611, 20.26], [-8.73, 11.242, 20.156], [-0.503, 7.384, 20.384], [-9.894, 14.037, 20.293], [-7.166, 8.698, 20.309], [-0.902, 3.738, 21.286], [-10.272, 10.388, 21.188], [-3.566, 9.106, 21.288]]}}, {"contact_face": "(210)", "contact_strains_percent": [1.0, -4.6], "area_angstrom2": 96.5, "formula": "As54Ga48N35Ti74", "electron_barrier_eV": 0.56, "hole_barrier_eV": 0.66, "interface_energy_J_per_m2": 1.04, "k_mesh": [4, 4, 1], "largest_force_eV_per_angstrom": 0.099, "relaxation_settled": true, "thickest_mixed_layer_angstrom": 0.5, "contact_atoms": 109, "contact_atoms_over_3.6_angstrom_from_the_semiconductors": 69, "structure_from_the_learned_potential": {"lattice_angstrom": [[4.01, 8.019, 0.0], [-8.019, 8.019, 0.0], [4.598, 0.045, 38.019]], "species": ["Ti", "Ti", "Ti", "Ti", "Ti", "Ti", "N", "N", "N", "Ti", "Ti", "Ti", "Ti", "Ti", "Ti", "N", "N", "N", "Ti", "N", "Ti", "Ti", "Ti", "Ti", "N", "Ti", "N", "N", "Ti", "Ti", "Ti", "Ti", "Ti", "Ti", "As", "As", "As", "As", "As", "Ti", "As", "Ga", "Ga", "Ga", "Ga", "Ga", "Ga", "As", "As", "As", "As", "As", "As", "Ga", "Ga", "Ga", "Ga", "Ga", "Ga", "As", "As", "As", "As", "As", "As", "Ga", "Ga", "Ga", "Ga", "Ga", "Ga", "As", "As", "As", "As", "As", "As", "Ga", "Ga", "Ga", "Ga", "Ga", "Ga", "As", "As", "As", "As", "As", "As", "Ga", "Ga", "Ga", "Ga", "Ga", "Ga", "As", "As", "As", "As", "As", "As", "Ga", "Ga", "Ga", "Ga", "Ga", "Ga", "As", "As", "As", "As", "As", "As", "Ga", "Ga", "Ga", "Ga", "Ga", "Ga", "As", "As", "As", "As", "As", "As", "Ga", "Ga", "Ga", "Ga", "Ga", "Ga", "As", "As", "Ti", "As", "As", "As", "As", "Ti", "Ti", "Ti", "Ti", "Ti", "N", "Ti", "Ti", "N", "Ti", "N", "N", "Ti", "Ti", "Ti", "Ti", "N", "N", "N", "Ti", "Ti", "Ti", "Ti", "Ti", "Ti", "N", "N", "N", "Ti", "Ti", "Ti", "Ti", "Ti", "Ti", "N", "N", "N", "Ti", "Ti", "Ti", "Ti", "Ti", "Ti", "N", "N", "N", "Ti", "Ti", "Ti", "Ti", "Ti", "Ti", "N", "N", "N", "Ti", "Ti", "Ti", "Ti", "Ti", "Ti", "N", "N", "N", "Ti", "Ti", "Ti", "Ti", "Ti", "Ti", "N", "N", "N"], "cartesian_positions_angstrom": [[1.412, 3.134, -15.831], [2.731, 5.794, -15.826], [-3.989, 4.544, -15.866], [-1.317, 9.805, -15.847], [0.064, 0.416, -15.783], [-2.655, 7.232, -15.849], [-6.069, 9.135, -15.646], [-3.374, 14.446, -15.623], [-4.714, 11.8, -15.625], [-0.081, 5.72, -15.645], [1.246, 8.362, -15.552], [-1.398, 3.022, -15.514], [-4.137, 9.759, -15.485], [-5.475, 7.116, -15.452], [-2.799, 12.424, -15.422], [-1.071, 11.423, -14.616], [-3.885, 6.142, -14.545], [-2.509, 8.821, -14.435], [0.521, 10.472, -13.753], [-0.363, 5.941, -13.721], [-2.211, 5.24, -13.741], [-6.252, 9.325, -13.56], [-3.449, 14.461, -13.521], [-4.873, 11.871, -13.508], [1.06, 8.478, -13.493], [-0.846, 7.875, -13.51], [-1.651, 3.228, -13.408], [-3.021, 12.534, -13.314], [-3.794, 7.789, -13.284], [-2.382, 10.534, -13.263], [0.198, 4.035, -13.216], [1.544, 6.548, -13.185], [-1.024, 12.995, -13.169], [-1.111, 1.16, -13.082], [-4.294, 9.848, -11.626], [-0.501, 10.747, -11.504], [-3.313, 6.068, -11.506], [0.469, 2.374, -11.388], [3.437, 6.98, -11.361], [-2.043, 3.627, -11.365], [0.039, 5.871, -11.138], [-6.036, 6.064, -10.535], [2.204, 9.197, -10.412], [-2.292, 10.105, -9.982], [-5.87, 9.971, -9.717], [1.93, 5.928, -9.673], [-1.818, 6.04, -9.563], [-2.13, 12.176, -8.68], [-5.979, 7.838, -8.64], [-2.009, 3.818, -8.61], [-2.014, 8.158, -8.478], [-5.913, 11.954, -8.362], [1.981, 7.959, -8.347], [-0.065, 12.041, -7.253], [-0.029, 3.965, -7.115], [-7.937, 7.986, -7.115], [-4.048, 7.984, -7.1], [-3.914, 12.046, -7.01], [-0.04, 8.104, -6.998], [0.015, 1.974, -5.684], [-0.017, 6.007, -5.697], [-0.018, 10.116, -5.671], [-4.011, 5.974, -5.712], [-4.004, 9.997, -5.672], [-3.995, 14.047, -5.642], [-6.015, 6.015, -4.253], [-6.015, 10.024, -4.253], [2.005, 6.015, -4.253], [-2.005, 2.005, -4.253], [-2.005, 6.015, -4.253], [-2.005, 10.024, -4.253], [-6.015, 8.019, -2.835], [2.005, 4.01, -2.835], [2.005, 8.019, -2.835], [-2.005, 4.01, -2.835], [-2.005, 8.019, -2.835], [-2.005, 12.029, -2.835], [-4.01, 4.01, -1.418], [-4.01, 8.019, -1.418], [-4.01, 12.029, -1.418], [0.0, 0.0, -1.418], [0.0, 4.01, -1.418], [0.0, 8.019, -1.418], [-4.01, 6.015, 0.0], [-4.01, 10.024, 0.0], [-4.01, 14.034, 0.0], [0.0, 2.005, 0.0], [0.0, 6.015, 0.0], [0.0, 10.024, 0.0], [-2.005, 2.005, 1.418], [-2.005, 6.015, 1.418], [-2.005, 10.024, 1.418], [-6.015, 6.015, 1.418], [-6.015, 10.024, 1.418], [2.005, 6.015, 1.418], [-2.005, 4.01, 2.835], [-2.005, 8.019, 2.835], [-2.005, 12.029, 2.835], [-6.015, 8.019, 2.835], [2.005, 4.01, 2.835], [2.005, 8.019, 2.835], [0.0, 0.0, 4.253], [0.0, 4.01, 4.253], [0.0, 8.019, 4.253], [-4.01, 4.01, 4.253], [-4.01, 8.019, 4.253], [-4.01, 12.029, 4.253], [0.077, 2.003, 5.677], [-0.024, 6.006, 5.652], [0.002, 10.018, 5.678], [-4.075, 6.031, 5.688], [-4.01, 10.017, 5.683], [-4.005, 14.041, 5.698], [-1.947, 2.029, 7.015], [-2.048, 6.019, 7.036], [1.976, 5.989, 7.057], [-2.019, 10.028, 7.099], [-5.962, 10.031, 7.177], [-6.045, 6.057, 7.2], [1.867, 8.031, 8.392], [-1.91, 4.025, 8.419], [-2.089, 7.979, 8.514], [-1.971, 12.005, 8.542], [-5.868, 12.071, 8.565], [-6.085, 8.075, 8.683], [0.114, 11.832, 9.836], [0.104, 4.118, 9.853], [-0.085, 8.096, 9.871], [3.592, 7.876, 10.043], [-3.894, 12.155, 10.125], [-3.841, 7.715, 10.194], [-0.768, 2.171, 11.098], [0.409, 6.15, 11.279], [-6.227, 8.313, 11.335], [-4.029, 9.974, 11.376], [-2.23, 13.697, 11.411], [-0.252, 10.005, 11.516], [-2.894, 5.001, 11.768], [3.188, 8.166, 12.944], [-3.683, 7.095, 13.046], [-0.952, 12.341, 13.116], [0.48, 2.833, 13.145], [-2.252, 9.586, 13.158], [-1.687, 7.59, 13.219], [-3.83, 12.256, 13.256], [1.743, 5.549, 13.246], [-7.003, 8.849, 13.292], [-2.437, 2.8, 13.318], [-5.755, 11.647, 13.356], [-4.462, 14.258, 13.381], [0.206, 8.14, 13.384], [-1.148, 5.651, 13.401], [-5.166, 9.625, 13.609], [-6.531, 6.846, 13.65], [-2.198, 11.29, 14.308], [-4.817, 5.939, 14.381], [-3.607, 8.678, 14.464], [-1.886, 7.688, 15.305], [-3.226, 4.973, 15.342], [-0.539, 10.351, 15.339], [-7.255, 9.049, 15.403], [-4.604, 14.38, 15.425], [-5.888, 11.726, 15.435], [-2.624, 2.966, 15.466], [0.045, 8.314, 15.498], [-1.32, 5.658, 15.502], [1.947, 8.974, 15.618], [-2.06, 12.876, 15.693], [-0.726, 3.64, 15.652], [-3.363, 10.291, 15.716], [-4.682, 7.535, 15.736], [0.599, 6.286, 15.729], [0.88, 2.658, 16.68], [2.223, 5.332, 16.719], [3.549, 8.012, 16.668], [-5.491, 9.716, 17.626], [-4.154, 12.397, 17.652], [-6.818, 7.053, 17.595], [-1.518, 5.781, 17.62], [-0.159, 8.462, 17.625], [-2.826, 3.102, 17.62], [-4.901, 7.697, 17.815], [-3.576, 10.376, 17.817], [-2.238, 13.05, 17.795], [1.009, 4.274, 17.975], [2.36, 6.971, 17.976], [-0.328, 1.61, 17.961], [-4.334, 5.673, 18.002], [-2.996, 8.366, 18.007], [-1.661, 11.032, 17.982], [-2.707, 4.723, 18.944], [-1.376, 7.404, 18.934], [-0.037, 10.077, 18.936], [-1.086, 3.762, 19.876], [0.251, 6.449, 19.863], [1.588, 9.119, 19.888], [-5.078, 7.848, 19.911], [-3.768, 10.508, 19.912], [-2.417, 13.182, 19.89], [-0.508, 1.755, 20.068], [0.818, 4.425, 20.07], [2.159, 7.102, 20.076], [-2.566, 6.34, 20.265], [-1.251, 9.024, 20.252], [0.096, 11.691, 20.252], [4.079, 7.753, 20.218], [1.407, 2.406, 20.273], [2.731, 5.079, 20.264], [-6.292, 6.808, 21.156], [-4.96, 9.465, 21.22], [-3.64, 12.127, 21.176]]}, "structure_relaxed_in_r2scan": {"lattice_angstrom": [[4.01, 8.019, 0.0], [-8.019, 8.019, 0.0], [4.455, 0.087, 37.955]], "species": ["Ti", "Ti", "Ti", "Ti", "Ti", "Ti", "N", "N", "N", "Ti", "Ti", "Ti", "Ti", "Ti", "Ti", "N", "N", "N", "Ti", "N", "Ti", "Ti", "Ti", "Ti", "N", "Ti", "N", "N", "Ti", "Ti", "Ti", "Ti", "Ti", "Ti", "As", "As", "As", "As", "As", "Ti", "As", "Ga", "Ga", "Ga", "Ga", "Ga", "Ga", "As", "As", "As", "As", "As", "As", "Ga", "Ga", "Ga", "Ga", "Ga", "Ga", "As", "As", "As", "As", "As", "As", "Ga", "Ga", "Ga", "Ga", "Ga", "Ga", "As", "As", "As", "As", "As", "As", "Ga", "Ga", "Ga", "Ga", "Ga", "Ga", "As", "As", "As", "As", "As", "As", "Ga", "Ga", "Ga", "Ga", "Ga", "Ga", "As", "As", "As", "As", "As", "As", "Ga", "Ga", "Ga", "Ga", "Ga", "Ga", "As", "As", "As", "As", "As", "As", "Ga", "Ga", "Ga", "Ga", "Ga", "Ga", "As", "As", "As", "As", "As", "As", "Ga", "Ga", "Ga", "Ga", "Ga", "Ga", "As", "As", "Ti", "As", "As", "As", "As", "Ti", "Ti", "Ti", "Ti", "Ti", "N", "Ti", "Ti", "N", "Ti", "N", "N", "Ti", "Ti", "Ti", "Ti", "N", "N", "N", "Ti", "Ti", "Ti", "Ti", "Ti", "Ti", "N", "N", "N", "Ti", "Ti", "Ti", "Ti", "Ti", "Ti", "N", "N", "N", "Ti", "Ti", "Ti", "Ti", "Ti", "Ti", "N", "N", "N", "Ti", "Ti", "Ti", "Ti", "Ti", "Ti", "N", "N", "N", "Ti", "Ti", "Ti", "Ti", "Ti", "Ti", "N", "N", "N", "Ti", "Ti", "Ti", "Ti", "Ti", "Ti", "N", "N", "N"], "cartesian_positions_angstrom": [[1.448, 3.162, -15.926], [2.766, 5.822, -15.907], [-4.069, 4.627, -15.886], [-1.394, 9.918, -15.874], [0.098, 0.458, -15.867], [-2.739, 7.314, -15.878], [-6.062, 9.187, -15.645], [-3.362, 14.495, -15.63], [-4.701, 11.84, -15.649], [-0.006, 5.715, -15.61], [1.326, 8.382, -15.534], [-1.322, 3.023, -15.463], [-4.164, 9.82, -15.439], [-5.5, 7.202, -15.388], [-2.822, 12.492, -15.406], [-1.119, 11.507, -14.607], [-3.922, 6.198, -14.549], [-2.532, 8.891, -14.446], [0.508, 10.541, -13.824], [-0.376, 5.99, -13.689], [-2.217, 5.271, -13.847], [-6.321, 9.424, -13.569], [-3.533, 14.529, -13.552], [-4.913, 11.941, -13.57], [1.015, 8.536, -13.495], [-0.858, 7.923, -13.68], [-1.67, 3.276, -13.386], [-3.066, 12.598, -13.32], [-3.8, 7.857, -13.294], [-2.399, 10.61, -13.262], [0.168, 4.086, -13.194], [1.502, 6.615, -13.166], [-1.053, 13.064, -13.156], [-1.155, 1.212, -13.073], [-4.303, 9.878, -11.629], [-0.527, 10.827, -11.526], [-3.207, 6.126, -11.585], [0.433, 2.418, -11.367], [3.43, 7.072, -11.36], [-2.076, 3.7, -11.394], [0.13, 5.856, -11.091], [-6.077, 6.024, -10.581], [2.174, 9.271, -10.398], [-2.287, 10.115, -9.975], [-5.893, 9.984, -9.724], [1.991, 5.944, -9.617], [-1.787, 6.038, -9.595], [-2.14, 12.17, -8.632], [-5.999, 7.833, -8.649], [-2.02, 3.831, -8.607], [-2.009, 8.147, -8.473], [-5.897, 11.951, -8.321], [1.993, 8.001, -8.331], [-0.064, 12.031, -7.234], [-0.038, 3.98, -7.117], [-7.925, 8.006, -7.094], [-4.061, 7.974, -7.109], [-3.911, 12.024, -6.963], [-0.036, 8.107, -6.986], [0.016, 1.999, -5.67], [-0.018, 6.011, -5.689], [-0.019, 10.116, -5.652], [-4.012, 5.972, -5.703], [-4.001, 9.969, -5.653], [-3.996, 14.056, -5.632], [-6.015, 6.015, -4.253], [-6.015, 10.024, -4.253], [2.005, 6.015, -4.253], [-2.005, 2.005, -4.253], [-2.005, 6.015, -4.253], [-2.005, 10.024, -4.253], [-6.015, 8.019, -2.835], [2.005, 4.01, -2.835], [2.005, 8.019, -2.835], [-2.005, 4.01, -2.835], [-2.005, 8.019, -2.835], [-2.005, 12.029, -2.835], [-4.01, 4.01, -1.418], [-4.01, 8.019, -1.418], [-4.01, 12.029, -1.418], [0.0, 0.0, -1.418], [0.0, 4.01, -1.418], [0.0, 8.019, -1.418], [-4.01, 6.015, 0.0], [-4.01, 10.024, 0.0], [-4.01, 14.034, 0.0], [0.0, 2.005, 0.0], [0.0, 6.015, 0.0], [0.0, 10.024, 0.0], [-2.005, 2.005, 1.418], [-2.005, 6.015, 1.418], [-2.005, 10.024, 1.418], [-6.015, 6.015, 1.418], [-6.015, 10.024, 1.418], [2.005, 6.015, 1.418], [-2.005, 4.01, 2.835], [-2.005, 8.019, 2.835], [-2.005, 12.029, 2.835], [-6.015, 8.019, 2.835], [2.005, 4.01, 2.835], [2.005, 8.019, 2.835], [0.0, 0.0, 4.253], [0.0, 4.01, 4.253], [0.0, 8.019, 4.253], [-4.01, 4.01, 4.253], [-4.01, 8.019, 4.253], [-4.01, 12.029, 4.253], [0.075, 2.003, 5.662], [-0.016, 6.007, 5.652], [-0.001, 10.021, 5.669], [-4.071, 6.028, 5.672], [-4.008, 10.019, 5.666], [-4.003, 14.04, 5.686], [-1.948, 2.016, 7.003], [-2.045, 6.028, 7.023], [1.986, 5.975, 7.064], [-2.023, 10.031, 7.088], [-5.961, 10.015, 7.159], [-6.041, 6.037, 7.181], [1.883, 8.027, 8.391], [-1.943, 4.024, 8.393], [-2.078, 7.991, 8.503], [-1.993, 11.998, 8.547], [-5.844, 12.047, 8.555], [-6.079, 8.053, 8.643], [0.089, 11.886, 9.864], [0.092, 4.131, 9.794], [-0.078, 8.116, 9.879], [3.644, 7.867, 10.014], [-3.88, 12.156, 10.188], [-3.868, 7.665, 10.147], [-0.674, 2.167, 11.046], [0.493, 6.154, 11.239], [-6.197, 8.32, 11.33], [-4.016, 9.945, 11.381], [-2.178, 13.749, 11.428], [-0.166, 10.004, 11.522], [-2.809, 4.983, 11.794], [3.243, 8.143, 12.898], [-3.646, 7.074, 13.03], [-0.912, 12.312, 13.076], [0.55, 2.82, 13.09], [-2.193, 9.556, 13.124], [-1.614, 7.576, 13.208], [-3.775, 12.247, 13.34], [1.8, 5.538, 13.214], [-6.949, 8.833, 13.265], [-2.34, 2.758, 13.343], [-5.703, 11.64, 13.344], [-4.409, 14.243, 13.343], [0.28, 8.122, 13.414], [-1.058, 5.644, 13.42], [-5.119, 9.599, 13.652], [-6.484, 6.845, 13.694], [-2.142, 11.271, 14.286], [-4.768, 5.911, 14.369], [-3.539, 8.649, 14.441], [-1.836, 7.664, 15.27], [-3.167, 4.942, 15.257], [-0.488, 10.336, 15.283], [-7.308, 9.089, 15.336], [-4.627, 14.42, 15.389], [-5.916, 11.74, 15.411], [-2.595, 2.958, 15.455], [0.059, 8.308, 15.488], [-1.293, 5.656, 15.479], [1.938, 8.98, 15.71], [-1.96, 12.838, 15.689], [-0.722, 3.649, 15.696], [-3.263, 10.24, 15.714], [-4.589, 7.499, 15.726], [0.602, 6.301, 15.79], [0.884, 2.674, 16.657], [2.237, 5.341, 16.701], [3.553, 8.026, 16.646], [-5.477, 9.728, 17.485], [-4.138, 12.398, 17.524], [-6.808, 7.061, 17.458], [-1.615, 5.836, 17.569], [-0.257, 8.518, 17.578], [-2.93, 3.164, 17.563], [-4.933, 7.727, 17.773], [-3.599, 10.399, 17.785], [-2.257, 13.076, 17.755], [1.065, 4.263, 17.967], [2.421, 6.956, 17.973], [-0.259, 1.595, 17.953], [-4.396, 5.725, 18.051], [-3.062, 8.408, 18.062], [-1.722, 11.074, 18.042], [-2.761, 4.766, 18.903], [-1.436, 7.444, 18.894], [-0.09, 10.118, 18.897], [-1.133, 3.802, 19.735], [0.204, 6.484, 19.721], [1.542, 9.158, 19.74], [-5.26, 7.949, 19.83], [-3.942, 10.612, 19.841], [-2.597, 13.284, 19.813], [-0.588, 1.809, 20.021], [0.74, 4.48, 20.025], [2.075, 7.157, 20.033], [-2.579, 6.367, 20.235], [-1.254, 9.042, 20.225], [0.081, 11.718, 20.218], [3.954, 7.831, 20.293], [1.283, 2.483, 20.334], [2.609, 5.157, 20.327], [-6.408, 6.877, 21.098], [-5.076, 9.539, 21.156], [-3.754, 12.194, 21.126]]}}], "notes_on_the_results": {"notes": ["in cells 1, 2, 3 and 4 the two interfaces together are rich in the semiconductor's anions, as the search could choose among a face's endings and add atoms; a real contact with fewer to draw on could have another barrier", "the search could add or remove atoms at the chemical potentials given, as if from a reservoir, and the interface energy includes what that gained; had the two crystals been their only source, with pure elements left over, the same cells would give 1.57 J/m², or less if those elements reacted in turn", "the calculated gap is 0.2 to 0.4 eV narrower than the measured one"]}, "run_times": ["structure search with the learned potential PET-MAD, 7 runs (131 to 211 atoms): 688 to 1,010 s each on 16 vCPUs (AMD EPYC, Intel Xeon).", "r²SCAN relaxation in our DFT code, 2 runs (131 to 132 atoms): 152 to 179 s each on 16 vCPUs (AMD EPYC, Intel Xeon).", "r²SCAN single point in our DFT code (132 atoms): 350 s on 16 vCPUs (AMD EPYC).", "r²SCAN single point in our DFT code (131 atoms): 152 s on 16 vCPUs (AMD EPYC).", "r²SCAN relaxation in our DFT code, 2 runs (210 to 211 atoms): 291 to 508 s each on 60 vCPUs (AMD EPYC).", "r²SCAN single point in our DFT code, 2 runs (210 to 211 atoms): 212 to 219 s each on 60 vCPUs (AMD EPYC, Intel Xeon)."]}